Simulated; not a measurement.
{"formula": "RhPt3B2", "space_group": "Pm", "property": "orbital make-up of the electronic states", "method": {"name": "r²SCAN, with Löwdin's projections of the states", "program": "our DFT code", "known_error": "In our tests on 61 crystals, our DFT code and VASP agreed within 0.05 eV on a centre and 1 point on a share nine times in ten, but another choice of orbitals often changes a share by 10 to 60% of itself, and typically moves a centre by 0.1 eV, or by 0.3 for an early metal's d and 0.7 for a metal's p."}, "notes": ["Our DFT code projects the states on free atoms' orbitals, made orthogonal by Löwdin's method, and our own script averages over energy, so counts and shares are approximate.", "A shell's centre is the mean energy of the middle 80% of its filled states, over all its element's atoms, and its marks are the means around their 10% and 90% points. Its count includes its share of the bonds, so a formally empty shell has one too.", "Energies are from the Fermi level, and states are counted down to −12 eV, or −17 for B 2p. A shell may have gaps between its marks, so its centre is a mean and needn't be a level. Weight in a distant band can pull a mark far out, and the centre too.", "Densities of states are of both spins, and are converged to about 5%, except beside narrow peaks and in dips. Those at the Fermi level are averaged over about 0.1 eV, so beside a steep edge they take in its tail.", "The rest of the states lies in shells that aren't named, such as most elements' outer s, or in no orbital, as between the atoms. Most metals' empty p shells aren't projected on, so their neighbours' counts and shares take in part of that weight.", "These states are calculated without spin–orbit coupling, which would split Pt 5d."], "structure": {"cell": {"a": 4.7, "b": 3.253, "c": 5.006, "beta": 90.7}, "sites": [["Rh", "1a", 0, 0, 0], ["Pt", "1a", 0.2603, 0, 0.5011], ["Pt", "1b", 0.4991, 0.5, 0.011], ["Pt", "1b", 0.7633, 0.5, 0.5106], ["B", "1a", 0.6269, 0, 0.7638], ["B", "1b", 0.1179, 0.5, 0.2433]], "relaxed_in": "r²SCAN", "starting_structure": "a calculated one from the Open Quantum Materials Database"}, "values": {"filled_shells": {"Rh 4d": {"electrons_per_atom": 8.3, "centre_eV": -2.86, "lower_mark_eV": -6.1, "upper_mark_eV": -0.9}, "Pt 5d": {"electrons_per_atom": 8.9, "centre_eV": -3.99, "lower_mark_eV": -7.0, "upper_mark_eV": -1.5}, "B 2p": {"electrons_per_atom": 2.5, "centre_eV": -5.54, "lower_mark_eV": -7.6, "upper_mark_eV": -2.2}}, "states_at_the_fermi_level_per_eV_per_atom": 0.3, "mean_states_per_eV_per_atom_in_ranges_from_the_fermi_level": {"−1.5 to 0 eV": 0.58, "−0.3 to 0 eV": 0.32, "0 to 0.3 eV": 0.29, "0 to 1.5 eV": 0.28}, "shares_at_the_fermi_level_percent": {"Pt 5d": 41, "Rh 4d": 28, "B 2p": 12, "the rest": 20}, "states_at_the_fermi_level_per_eV_per_atom_of_its_element": {"Rh 4d": 0.5, "Pt 5d": 0.25, "B 2p": 0.11}}, "ground_state": {"method": "r²SCAN", "program": "our DFT code", "energy_above_hull_meV_per_atom": 24, "magnetic_order": "none"}, "notes_on_the_results": {"notes": ["Within 1.5 eV of the Fermi level the density of states, per eV and atom and averaged over about 0.1 eV, is highest (1.12) at the lower end of that range. Within 1.5 eV of the Fermi level it is lowest (0.22) at +1.10 eV."]}, "run_times": {"this_property": ["Our DFT code, r²SCAN single point with density of states (6 atoms, 616 k-points, 3,640-point k-mesh for the density of states): 33 s on 16 vCPUs (AMD EPYC)."]}}